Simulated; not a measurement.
{"subject": "A step of wet etching: the Si–Si bond of SiH(NH₂)₂–SiH₃, attacked in water by H₂O₂, as an oxidant, with 3 further water molecules", "context": "The cluster is a free molecule that stands for one site of silicon-rich nitride, with no lattice to hold it. The etchant is met in peroxide baths. Clusters and etchants are crossed systematically, so this needn't be a workable etch, and one step's rate isn't a film's etch rate.", "cluster_smiles": "N[SiH:1](N)[SiH3:2]", "etchant_smiles": "[OH:3][OH:4]", "numbered_atoms": "1 is the centre, 2 leaves it, and 3 or an atom like it attacks, and parts from 4. Protons on N, O, S and halogens are free to move, so the names are of the starting forms.", "total_charge": 0, "method": {"search": "A learned potential (OrbMol-v2), with a correction for the solvent that we fitted to DFT, searched at random for the complexes, intermediates and saddles, with protons passing directly or by way of the other molecules. It kept only paths on which the named etchant breaks the named bond, though a water may bind the centre too, and which leave the cluster's other bonds whole. So an attack by another of the molecules, on another bond or on a capping group may be faster. Most of that search ran on a quicker network that we taught to copy the potential, which then refined the lowest. All structures are closed shells, so no path by way of radicals, or of the solid's own electrons and holes, was searched.", "structures_and_vibrations": "B3LYP-D4 in PySCF, in a C-PCM continuum of water with SMD's radii (but at least 2 Å for metals), then converged the lowest candidates, followed each saddle downhill to both its ends by relaxations in short steps, and gave the vibrations, by differences of its forces. Its basis is def2-SVP on H to F, and def2-TZVP on heavier atoms without the main groups' f functions, with diffuse functions on N, chalcogens and halogens. Every structure, vibration and energy here is from DFT or beyond. ", "energies": "Final energies are single points by PySCF, in the def2-TZVPD basis with density fitting, in SMD's continuum of water at 25 °C, with SMD18's radii for Br and I and at least 2 Å for each metal. Elements past Kr have def2's scalar-relativistic core potentials, and there is no other relativity, no spin–orbit coupling and no counterpoise correction. The second continuum is C-PCM, with 1.2 times the van der Waals radii (1.32 Å for H, and at least 2.4 Å for metals) and no surface tensions. The values in a vacuum are on the same structures. There most ions with two or more negative charges don't bind their last electrons, which only the basis holds in. CCSD(T) is a composite estimate of its basis limit in a vacuum, with ωB97M-V's solvation energy added: Hartree–Fock in quadruple zeta, MP2's correlation extrapolated from triple and quadruple zeta (both by PySCF), and Psi4's DLPNO-CCSD(T) less its local MP2 in triple zeta, with its normal cut-offs, but for a tight one on pairs and looser ones on triples. The bases are jun-cc-pV(n+d)Z for H, B to F and Al to Cl, cc-pwCVnZ for the d block, and aug-cc-pwCVnZ less its highest diffuse shell for the heavier p block, with core potentials from Cu on. The d block's outer cores and the heavier p block's d shells are correlated, and other cores are frozen. On 14 small reactions of ours, the local approximation was 0.014 eV (0.6% of their mean size) from canonical CCSD(T) on average, and at most 0.04 eV (3%), and bound every complex a little too weakly.", "charges_and_bond_orders": "Charges, Wiberg's bond orders (both in intrinsic atomic orbitals) and frontier levels are ωB97M-V's in SMD. Atoms are numbered by their lines in that point's own structure, and angles are in degrees.", "free_energies": "A free energy adds to each method's energy the zero-point and thermal terms of a rigid rotor and harmonic oscillator, with Grimme's free-rotor entropy for soft modes, at 1 mol/L. Each state is the lowest arrangement that was found for it, with no symmetry number or entropy of conformers, so values are for one bond. Changes of conformer and of hydrogen bonds, the moves of protons away from an intermediate's centre or within the reactants' and products' complexes, and a metal's uptake of water are all taken to be fast.", "barriers_and_rates": "The barrier is the largest rise in free energy along the path, from the separate reactants, their complex, or any intermediate that is reached before that rise's top. B3LYP-D4, with estimated thermal terms, judges which minima off the path are so reached. But where such a minimum seemed deep enough to raise the barrier, and its way in lay within about 30 kJ/mol of that top, ωB97M-V at 25 °C settles it for all methods. Every method's barrier is along the path that is lowest by ωB97M-V, which needn't be its own lowest. Rates are Eyring's, with no tunnelling or recrossing. The continuum is that of pure water at 25 °C at every temperature, which is a rough stand-in for a hot or concentrated bath, and its own entropy is counted in the energy. Bringing molecules together costs a gas's entropy here, so a barrier from the separate reactants probably grows too fast with temperature, by roughly 15 kJ/mol in 100 K, and these rates give no reliable activation energy."}, "known_errors": "These calculations missed their check against measurements, in every method. On 31 measured rates of molecules in water, ωB97M-V's barriers are 13 kJ/mol (17%) off on average, which is over a hundredfold in rate. It orders 49 of 53 clearly different pairs of molecules' rates rightly, but its differences are about as far off as the measured ones are large. Against 19 etch rates of Si, Ge and their compounds, each taken as one site's barrier, it's 27 kJ/mol (30%) off, and orders only 16 of 21 clear pairs rightly, so it doesn't predict selectivities. Its 22 activation energies are 30 kJ/mol (51%) too low on average. No molecule tested an oxidation, fluoride's attack on Si, or any bond of Si or Ge but Si–O, and nothing tested HfO₂, ZrO₂, a low-k film or any III–V compound but AlN. For Si–Si and Si–H bonds, ωB97M-V's barriers are 4 kJ/mol (5%) off on average against five etch rates of silicon, in baths with no oxidant. In our oxidations by peroxides, ωB97M-V is on average 14 kJ/mol (about 12% of the barrier) above CCSD(T) at 100 highest saddles whose O–O is over 1.7 Å, by up to 49, but on average level with it at 292 shorter ones. So a barrier with a long O–O is probably too high, and its choice between two mechanisms with unlike O–O lengths is unreliable. The products' complex is the lowest oxidised form that was found, which may lie further steps beyond the last saddle. In our own tests, three new searches in place of the one, with an earlier and less thorough way of following them up, moved 102 barriers by 4 kJ/mol (6%) on average, 13 of them by over 10, and by at most 26. Converging and vibrating the structures again in a triple-zeta basis on every atom moved 21 smaller cases' barriers by 1.2 kJ/mol (1.4%) on average, and by at most 4. The forces leave out the grid's response. Adding it, on a finer grid, moved 34 structures' free energies by 0.3 kJ/mol on average (0.4% of a typical barrier), and by at most 3.", "separate_reactants": {"about": "The zero of every level is the cluster alone at 1 mol/L, and the etchant together with its waters at 1 mol/L, each in the continuum.", "cluster": {"centre": "Si2", "centre's_charge": 1.08, "centre's_neighbours": [{"atoms": "Si2–Si4", "group": "SiH₃, which leaves", "length_ang": 2.348, "bond_order": 0.96, "charge": 0.33}, {"atoms": "Si2–N1", "group": "NH₂", "length_ang": 1.729, "bond_order": 0.84, "charge": -1.05, "hydrogen_bonds_accepted": 0, "angle_from_the_leaving_atom": 107}, {"atoms": "Si2–N3", "group": "NH₂", "length_ang": 1.73, "bond_order": 0.84, "charge": -1.05, "hydrogen_bonds_accepted": 0, "angle_from_the_leaving_atom": 107}, {"atoms": "Si2–H7", "group": "H", "length_ang": 1.485, "bond_order": 0.91, "charge": -0.18, "angle_from_the_leaving_atom": 113}], "highest_filled_eV": -9.4, "lowest_empty_eV": 1.116}, "etchant_with_its_waters": {"molecules": "H₂O₂ + 3 H₂O", "highest_filled_eV": -10.452}}, "mechanism": "oxidation in several steps", "lowest_path_found": [{"point": "the reactants' complex", "molecules": "Si₂H₈N₂ + H₂O₂ + 3 H₂O", "free_energy_at_25_C_kJ_per_mol": {"ωB97M-V": 22.3, "PBE0-D3(BJ)": 13.2, "r²SCAN-D4": 10.5, "LC-ωPBE-D3(BJ)": 21.2, "CCSD(T)": 25.5, "ωB97M-V in C-PCM": 27.1}, "energy_without_thermal_terms_by_ωB97M-V_kJ_per_mol": -40.0, "centre": "Si2", "centre's_charge": 1.1, "centre's_neighbours": [{"atoms": "Si2–Si4", "group": "SiH₃, which leaves", "length_ang": 2.352, "bond_order": 0.95, "charge": 0.34}, {"atoms": "Si2–N1", "group": "NH₂", "length_ang": 1.745, "bond_order": 0.8, "charge": -0.99, "hydrogen_bonds_accepted": 1, "angle_from_the_leaving_atom": 107}, {"atoms": "Si2–N3", "group": "NH₂", "length_ang": 1.743, "bond_order": 0.81, "charge": -1.0, "hydrogen_bonds_accepted": 1, "angle_from_the_leaving_atom": 114}, {"atoms": "Si2–H12", "group": "H", "length_ang": 1.488, "bond_order": 0.89, "charge": -0.18, "angle_from_the_leaving_atom": 111}]}, {"point": "held point 1", "what": "No lower saddle was found for this part, in which Si2–O6 forms. In its place this is the structure relaxed with Si2–O6 held apart, from which DFT falls to the bonded side when it's let go.", "force_left_on_that_bond_eV_per_ang": 0.15, "free_energy_at_25_C_kJ_per_mol": {"ωB97M-V": 59.6, "PBE0-D3(BJ)": 54.5, "r²SCAN-D4": 47.6, "LC-ωPBE-D3(BJ)": 57.1, "CCSD(T)": 67.3, "ωB97M-V in C-PCM": 64.8}, "energy_without_thermal_terms_by_ωB97M-V_kJ_per_mol": 5.8, "centre": "Si2", "centre's_charge": 1.06, "centre's_neighbours": [{"atoms": "Si2–Si4", "group": "SiH₃, which leaves", "length_ang": 2.344, "bond_order": 0.97, "charge": 0.39}, {"atoms": "Si2–N1", "group": "NH₃", "length_ang": 1.857, "bond_order": 0.58, "charge": -0.8, "hydrogen_bonds_accepted": 0, "angle_from_the_leaving_atom": 107}, {"atoms": "Si2–N3", "group": "NH₂", "length_ang": 1.698, "bond_order": 0.95, "charge": -1.02, "hydrogen_bonds_accepted": 0, "angle_from_the_leaving_atom": 111}, {"atoms": "Si2–O6", "group": "O(O)", "length_ang": 3.365, "bond_order": 0, "charge": -0.58, "hydrogen_bonds_accepted": 2, "angle_from_the_leaving_atom": 65}, {"atoms": "Si2–H12", "group": "H", "length_ang": 1.48, "bond_order": 0.92, "charge": -0.15, "angle_from_the_leaving_atom": 116}]}, {"point": "intermediate 1", "what": "an adduct", "molecules": "Si₂H₁₀N₂O₂ + 3 H₂O", "free_energy_at_25_C_kJ_per_mol": {"ωB97M-V": -11.6, "PBE0-D3(BJ)": -14.6, "r²SCAN-D4": -22.4, "LC-ωPBE-D3(BJ)": -11.7, "CCSD(T)": -8.5, "ωB97M-V in C-PCM": -9.5}, "energy_without_thermal_terms_by_ωB97M-V_kJ_per_mol": -76.9, "centre": "Si2", "centre's_charge": 1.1, "centre's_neighbours": [{"atoms": "Si2–Si4", "group": "SiH₃, which leaves", "length_ang": 2.359, "bond_order": 0.92, "charge": 0.31}, {"atoms": "Si2–N1", "group": "NH₂", "length_ang": 1.759, "bond_order": 0.76, "charge": -0.99, "hydrogen_bonds_accepted": 1, "angle_from_the_leaving_atom": 120}, {"atoms": "Si2–N3", "group": "NH₃", "length_ang": 2.049, "bond_order": 0.41, "charge": -0.78, "hydrogen_bonds_accepted": 0, "angle_from_the_leaving_atom": 91}, {"atoms": "Si2–O6", "group": "O(O)", "length_ang": 1.81, "bond_order": 0.51, "charge": -0.54, "hydrogen_bonds_accepted": 1, "angle_from_the_leaving_atom": 97}, {"atoms": "Si2–H12", "group": "H", "length_ang": 1.489, "bond_order": 0.85, "charge": -0.2, "angle_from_the_leaving_atom": 120}]}, {"point": "saddle 1", "what": "Between the two ends of its descents, Si4–O6 forms, Si2–Si4 breaks, O5–O6 breaks and H13 moves from N3 to O5.", "unstable_mode_per_cm": "376i", "that_mode_mostly_changes": ["O5–O6", "Si4–O6"], "free_energy_at_25_C_kJ_per_mol": {"ωB97M-V": 26.3, "PBE0-D3(BJ)": 12.9, "r²SCAN-D4": -18.6, "LC-ωPBE-D3(BJ)": 44.2, "CCSD(T)": 20.0, "ωB97M-V in C-PCM": 25.2}, "energy_without_thermal_terms_by_ωB97M-V_kJ_per_mol": -38.7, "centre": "Si2", "centre's_charge": 1.25, "centre's_neighbours": [{"atoms": "Si2–Si4", "group": "SiH₃, which leaves", "length_ang": 2.468, "bond_order": 0.68, "charge": 0.29}, {"atoms": "Si2–N1", "group": "NH₂", "length_ang": 1.743, "bond_order": 0.78, "charge": -1.01, "hydrogen_bonds_accepted": 1, "angle_from_the_leaving_atom": 97}, {"atoms": "Si2–N3", "group": "NH₃", "length_ang": 1.945, "bond_order": 0.45, "charge": -0.77, "hydrogen_bonds_accepted": 0, "angle_from_the_leaving_atom": 166}, {"atoms": "Si2–O6", "group": "O(O)", "length_ang": 1.701, "bond_order": 0.68, "charge": -0.58, "hydrogen_bonds_accepted": 0, "angle_from_the_leaving_atom": 72}, {"atoms": "Si2–H12", "group": "H", "length_ang": 1.495, "bond_order": 0.82, "charge": -0.23, "angle_from_the_leaving_atom": 95}], "other_changing_bonds": [{"atoms": "Si4–O6", "length_ang": 2.54, "bond_order": 0.15}, {"atoms": "O5–O6", "length_ang": 1.61, "bond_order": 0.81}]}, {"point": "the products' complex", "molecules": "Si₂H₁₀N₂O₂ + 3 H₂O", "free_energy_at_25_C_kJ_per_mol": {"ωB97M-V": -565.9, "PBE0-D3(BJ)": -544.4, "r²SCAN-D4": -567.7, "LC-ωPBE-D3(BJ)": -561.1, "CCSD(T)": -571.5, "ωB97M-V in C-PCM": -558.7}, "energy_without_thermal_terms_by_ωB97M-V_kJ_per_mol": -629.3, "centre": "Si2", "centre's_charge": 1.56, "centre's_neighbours": [{"atoms": "Si2–Si4", "group": "SiH₃(O), which leaves", "length_ang": 3.137, "bond_order": 0, "charge": 1.03}, {"atoms": "Si2–N1", "group": "NH₃", "length_ang": 2.01, "bond_order": 0.41, "charge": -0.76, "hydrogen_bonds_accepted": 0}, {"atoms": "Si2–N3", "group": "NH₃", "length_ang": 2.02, "bond_order": 0.4, "charge": -0.76, "hydrogen_bonds_accepted": 0}, {"atoms": "Si2–O5", "group": "O(Si)", "length_ang": 1.663, "bond_order": 0.67, "charge": -1.02, "hydrogen_bonds_accepted": 0}, {"atoms": "Si2–O8", "group": "O", "length_ang": 1.601, "bond_order": 0.91, "charge": -1.04, "hydrogen_bonds_accepted": 3}, {"atoms": "Si2–H12", "group": "H", "length_ang": 1.482, "bond_order": 0.82, "charge": -0.23}]}], "barrier": {"at_25_C_kJ_per_mol": {"ωB97M-V": 59.6, "PBE0-D3(BJ)": 54.5, "r²SCAN-D4": 47.6, "LC-ωPBE-D3(BJ)": 57.1, "CCSD(T)": 67.3, "ωB97M-V in C-PCM": 64.8}, "range_over_the_methods_kJ_per_mol": 19.7, "that_range_as_percent_of_ωB97M-V's_barrier": 33, "by_ωB97M-V_it_runs": "from the separate reactants to held point 1", "its_parts_by_ωB97M-V_kJ_per_mol": {"energy_in_a_vacuum": -10.4, "the_continuum": 16.2, "zero_point_energy": 5.2, "thermal_enthalpy": -0.5, "minus_T_times_entropy": 49.0}, "the_same_rise_by_the_structures'_B3LYP-D4_kJ_per_mol": 48.7}, "rates": [{"celsius": 25, "barrier_by_ωB97M-V_kJ_per_mol": 59.6, "log10_of_the_rate_per_second_with_1_mol_per_L_of_etchant": {"ωB97M-V": 2.4, "PBE0-D3(BJ)": 3.3, "r²SCAN-D4": 4.4, "LC-ωPBE-D3(BJ)": 2.8, "CCSD(T)": 1.0, "ωB97M-V in C-PCM": 1.4}, "log10_of_the_dilute_rate_constant_from_the_separate_reactants_by_ωB97M-V_L_per_mol_s": 2.4}, {"celsius": 80, "barrier_by_ωB97M-V_kJ_per_mol": 69.5, "log10_of_the_rate_per_second_with_1_mol_per_L_of_etchant": {"ωB97M-V": 2.6, "PBE0-D3(BJ)": 3.4, "r²SCAN-D4": 4.4, "LC-ωPBE-D3(BJ)": 3.0, "CCSD(T)": 1.5, "ωB97M-V in C-PCM": 1.8}}], "another_path": {"mechanism": "oxidation in several steps", "points": ["the reactants' complex", {"point": "saddle 2", "what": "Between the two ends of its descents, Si2–O8 forms, H19 moves from O7 to N1 and H21 moves from O6 to O7.", "unstable_mode_per_cm": "181i", "that_mode_mostly_changes": ["O7–H21", "O7–H19", "O6–H21"], "free_energy_at_25_C_kJ_per_mol": {"ωB97M-V": 70.9, "PBE0-D3(BJ)": 59.0, "r²SCAN-D4": 49.7, "LC-ωPBE-D3(BJ)": 65.0, "CCSD(T)": 81.6, "ωB97M-V in C-PCM": 76.0}, "energy_without_thermal_terms_by_ωB97M-V_kJ_per_mol": 13.1, "centre": "Si2", "centre's_charge": 1.06, "centre's_neighbours": [{"atoms": "Si2–Si4", "group": "SiH₃, which leaves", "length_ang": 2.347, "bond_order": 0.95, "charge": 0.36}, {"atoms": "Si2–N1", "group": "NH₃", "length_ang": 1.855, "bond_order": 0.61, "charge": -0.81, "hydrogen_bonds_accepted": 0, "angle_from_the_leaving_atom": 107}, {"atoms": "Si2–N3", "group": "NH₂", "length_ang": 1.741, "bond_order": 0.81, "charge": -0.99, "hydrogen_bonds_accepted": 1, "angle_from_the_leaving_atom": 118}, {"atoms": "Si2–O8", "group": "OH₂", "length_ang": 2.52, "bond_order": 0.14, "charge": -0.78, "hydrogen_bonds_accepted": 0, "angle_from_the_leaving_atom": 83}, {"atoms": "Si2–H12", "group": "H", "length_ang": 1.472, "bond_order": 0.9, "charge": -0.15, "angle_from_the_leaving_atom": 116}], "other_changing_bonds": [{"atoms": "N1–H19", "length_ang": 1.119, "bond_order": 0.63}, {"atoms": "O6–H21", "length_ang": 1.113, "bond_order": 0.53}, {"atoms": "O7–H19", "length_ang": 1.489, "bond_order": 0.23}, {"atoms": "O7–H21", "length_ang": 1.341, "bond_order": 0.33}]}, {"point": "intermediate 2", "what": "an adduct", "molecules": "Si₂H₁₁N₂O⁺ + HO₂⁻ + 2 H₂O", "free_energy_at_25_C_kJ_per_mol": {"ωB97M-V": 60.5, "PBE0-D3(BJ)": 50.7, "r²SCAN-D4": 41.0, "LC-ωPBE-D3(BJ)": 54.7, "CCSD(T)": 71.1, "ωB97M-V in C-PCM": 69.1}, "energy_without_thermal_terms_by_ωB97M-V_kJ_per_mol": -7.0, "centre": "Si2", "centre's_charge": 1.07, "centre's_neighbours": [{"atoms": "Si2–Si4", "group": "SiH₃, which leaves", "length_ang": 2.354, "bond_order": 0.94, "charge": 0.34}, {"atoms": "Si2–N1", "group": "NH₃", "length_ang": 1.954, "bond_order": 0.49, "charge": -0.77, "hydrogen_bonds_accepted": 0, "angle_from_the_leaving_atom": 98}, {"atoms": "Si2–N3", "group": "NH₂", "length_ang": 1.743, "bond_order": 0.81, "charge": -0.99, "hydrogen_bonds_accepted": 1, "angle_from_the_leaving_atom": 120}, {"atoms": "Si2–O8", "group": "OH₂", "length_ang": 2.049, "bond_order": 0.33, "charge": -0.73, "hydrogen_bonds_accepted": 0, "angle_from_the_leaving_atom": 90}, {"atoms": "Si2–H12", "group": "H", "length_ang": 1.477, "bond_order": 0.88, "charge": -0.18, "angle_from_the_leaving_atom": 118}]}, {"point": "saddle 3", "what": "Between the two ends of its descents, H23 moves from O8 to O9 and H25 moves from O9 to O6.", "unstable_mode_per_cm": "422i", "that_mode_mostly_changes": ["O6–H25", "O9–H25", "O9–H23"], "free_energy_at_25_C_kJ_per_mol": {"ωB97M-V": 53.1, "PBE0-D3(BJ)": 40.0, "r²SCAN-D4": 28.6, "LC-ωPBE-D3(BJ)": 44.9, "CCSD(T)": 64.4, "ωB97M-V in C-PCM": 59.5}, "energy_without_thermal_terms_by_ωB97M-V_kJ_per_mol": -6.7, "note": "By ωB97M-V, with the thermal terms, it lies under a neighbouring minimum, and so is no barrier from that side.", "centre": "Si2", "centre's_charge": 1.08, "centre's_neighbours": [{"atoms": "Si2–Si4", "group": "SiH₃, which leaves", "length_ang": 2.355, "bond_order": 0.94, "charge": 0.34}, {"atoms": "Si2–N1", "group": "NH₃", "length_ang": 1.99, "bond_order": 0.46, "charge": -0.77, "hydrogen_bonds_accepted": 0, "angle_from_the_leaving_atom": 94}, {"atoms": "Si2–N3", "group": "NH₂", "length_ang": 1.748, "bond_order": 0.8, "charge": -0.99, "hydrogen_bonds_accepted": 1, "angle_from_the_leaving_atom": 120}, {"atoms": "Si2–O8", "group": "OH₂", "length_ang": 1.953, "bond_order": 0.39, "charge": -0.75, "hydrogen_bonds_accepted": 0, "angle_from_the_leaving_atom": 94}, {"atoms": "Si2–H12", "group": "H", "length_ang": 1.479, "bond_order": 0.87, "charge": -0.19, "angle_from_the_leaving_atom": 118}], "other_changing_bonds": [{"atoms": "O6–H25", "length_ang": 1.329, "bond_order": 0.33}, {"atoms": "O8–H23", "length_ang": 1.096, "bond_order": 0.55}, {"atoms": "O9–H23", "length_ang": 1.37, "bond_order": 0.3}, {"atoms": "O9–H25", "length_ang": 1.121, "bond_order": 0.53}]}, {"point": "intermediate 3", "what": "an adduct", "molecules": "Si₂H₁₀N₂O + H₂O₂ + 2 H₂O", "free_energy_at_25_C_kJ_per_mol": {"ωB97M-V": -2.2, "PBE0-D3(BJ)": -7.1, "r²SCAN-D4": -13.0, "LC-ωPBE-D3(BJ)": -3.8, "CCSD(T)": 3.1, "ωB97M-V in C-PCM": -2.3}, "energy_without_thermal_terms_by_ωB97M-V_kJ_per_mol": -72.3, "centre": "Si2", "centre's_charge": 1.12, "centre's_neighbours": [{"atoms": "Si2–Si4", "group": "SiH₃, which leaves", "length_ang": 2.361, "bond_order": 0.92, "charge": 0.31}, {"atoms": "Si2–N1", "group": "NH₃", "length_ang": 2.13, "bond_order": 0.37, "charge": -0.78, "hydrogen_bonds_accepted": 0, "angle_from_the_leaving_atom": 88}, {"atoms": "Si2–N3", "group": "NH₂", "length_ang": 1.764, "bond_order": 0.76, "charge": -0.98, "hydrogen_bonds_accepted": 1, "angle_from_the_leaving_atom": 120}, {"atoms": "Si2–O8", "group": "OH", "length_ang": 1.774, "bond_order": 0.55, "charge": -0.91, "hydrogen_bonds_accepted": 1, "angle_from_the_leaving_atom": 98}, {"atoms": "Si2–H12", "group": "H", "length_ang": 1.487, "bond_order": 0.86, "charge": -0.21, "angle_from_the_leaving_atom": 118}]}, {"point": "saddle 4", "what": "Between the two ends of its descents, H14 moves from O7 to N3 and H20 moves from O8 to O7.", "unstable_mode_per_cm": "1072i", "that_mode_mostly_changes": ["O7–H14", "N3–H14"], "free_energy_at_25_C_kJ_per_mol": {"ωB97M-V": 39.0, "PBE0-D3(BJ)": 27.0, "r²SCAN-D4": 16.7, "LC-ωPBE-D3(BJ)": 32.9, "CCSD(T)": 45.9, "ωB97M-V in C-PCM": 44.4}, "energy_without_thermal_terms_by_ωB97M-V_kJ_per_mol": -25.8, "centre": "Si2", "centre's_charge": 1.13, "centre's_neighbours": [{"atoms": "Si2–Si4", "group": "SiH₃, which leaves", "length_ang": 2.357, "bond_order": 0.93, "charge": 0.31}, {"atoms": "Si2–N1", "group": "NH₃", "length_ang": 2.085, "bond_order": 0.38, "charge": -0.77, "hydrogen_bonds_accepted": 0, "angle_from_the_leaving_atom": 90}, {"atoms": "Si2–N3", "group": "NH₃", "length_ang": 1.913, "bond_order": 0.55, "charge": -0.88, "hydrogen_bonds_accepted": 0, "angle_from_the_leaving_atom": 95}, {"atoms": "Si2–O8", "group": "OH", "length_ang": 1.69, "bond_order": 0.7, "charge": -0.88, "hydrogen_bonds_accepted": 2, "angle_from_the_leaving_atom": 119}, {"atoms": "Si2–H12", "group": "H", "length_ang": 1.485, "bond_order": 0.87, "charge": -0.2, "angle_from_the_leaving_atom": 121}], "other_changing_bonds": [{"atoms": "N3–H14", "length_ang": 1.258, "bond_order": 0.48}, {"atoms": "O7–H14", "length_ang": 1.259, "bond_order": 0.39}]}, {"point": "intermediate 4", "what": "an adduct", "molecules": "Si₂H₁₀N₂O + H₂O₂ + 2 H₂O", "free_energy_at_25_C_kJ_per_mol": {"ωB97M-V": -6.9, "PBE0-D3(BJ)": -14.7, "r²SCAN-D4": -24.7, "LC-ωPBE-D3(BJ)": -10.7, "CCSD(T)": -0.8, "ωB97M-V in C-PCM": -2.8}, "energy_without_thermal_terms_by_ωB97M-V_kJ_per_mol": -81.9, "centre": "Si2", "centre's_charge": 1.13, "centre's_neighbours": [{"atoms": "Si2–Si4", "group": "SiH₃, which leaves", "length_ang": 2.366, "bond_order": 0.91, "charge": 0.28}, {"atoms": "Si2–N1", "group": "NH₃", "length_ang": 2.048, "bond_order": 0.4, "charge": -0.77, "hydrogen_bonds_accepted": 0, "angle_from_the_leaving_atom": 91}, {"atoms": "Si2–N3", "group": "NH₃", "length_ang": 2.077, "bond_order": 0.38, "charge": -0.77, "hydrogen_bonds_accepted": 0, "angle_from_the_leaving_atom": 90}, {"atoms": "Si2–O8", "group": "O", "length_ang": 1.611, "bond_order": 0.91, "charge": -1.08, "hydrogen_bonds_accepted": 2, "angle_from_the_leaving_atom": 120}, {"atoms": "Si2–H12", "group": "H", "length_ang": 1.488, "bond_order": 0.85, "charge": -0.21, "angle_from_the_leaving_atom": 117}]}, {"point": "saddle 5", "what": "Between the two ends of its descents, H20 moves from O6 to O8.", "unstable_mode_per_cm": "484i", "that_mode_mostly_changes": ["O6–H20", "O8–H20"], "free_energy_at_25_C_kJ_per_mol": {"ωB97M-V": -6.8, "PBE0-D3(BJ)": -13.7, "r²SCAN-D4": -27.4, "LC-ωPBE-D3(BJ)": -11.3, "CCSD(T)": 0.0, "ωB97M-V in C-PCM": -0.9}, "energy_without_thermal_terms_by_ωB97M-V_kJ_per_mol": -68.8, "note": "By ωB97M-V, with the thermal terms, it lies under a neighbouring minimum, and so is no barrier from that side.", "centre": "Si2", "centre's_charge": 1.13, "centre's_neighbours": [{"atoms": "Si2–Si4", "group": "SiH₃, which leaves", "length_ang": 2.363, "bond_order": 0.92, "charge": 0.29}, {"atoms": "Si2–N1", "group": "NH₃", "length_ang": 2.021, "bond_order": 0.43, "charge": -0.77, "hydrogen_bonds_accepted": 0, "angle_from_the_leaving_atom": 92}, {"atoms": "Si2–N3", "group": "NH₃", "length_ang": 2.045, "bond_order": 0.4, "charge": -0.77, "hydrogen_bonds_accepted": 0, "angle_from_the_leaving_atom": 91}, {"atoms": "Si2–O8", "group": "OH", "length_ang": 1.635, "bond_order": 0.82, "charge": -0.99, "hydrogen_bonds_accepted": 1, "angle_from_the_leaving_atom": 119}, {"atoms": "Si2–H12", "group": "H", "length_ang": 1.485, "bond_order": 0.86, "charge": -0.2, "angle_from_the_leaving_atom": 118}], "other_changing_bonds": [{"atoms": "O6–H20", "length_ang": 1.264, "bond_order": 0.38}, {"atoms": "O8–H20", "length_ang": 1.16, "bond_order": 0.47}]}, {"point": "intermediate 5", "what": "an adduct", "molecules": "Si₂H₁₁N₂O⁺ + HO₂⁻ + 2 H₂O", "free_energy_at_25_C_kJ_per_mol": {"ωB97M-V": -3.8, "PBE0-D3(BJ)": -10.9, "r²SCAN-D4": -21.8, "LC-ωPBE-D3(BJ)": -9.0, "CCSD(T)": 2.2, "ωB97M-V in C-PCM": 5.9}, "energy_without_thermal_terms_by_ωB97M-V_kJ_per_mol": -72.7, "centre": "Si2", "centre's_charge": 1.13, "centre's_neighbours": [{"atoms": "Si2–Si4", "group": "SiH₃, which leaves", "length_ang": 2.36, "bond_order": 0.92, "charge": 0.3}, {"atoms": "Si2–N1", "group": "NH₃", "length_ang": 2.017, "bond_order": 0.44, "charge": -0.77, "hydrogen_bonds_accepted": 0, "angle_from_the_leaving_atom": 92}, {"atoms": "Si2–N3", "group": "NH₃", "length_ang": 2.026, "bond_order": 0.42, "charge": -0.76, "hydrogen_bonds_accepted": 0, "angle_from_the_leaving_atom": 93}, {"atoms": "Si2–O8", "group": "OH", "length_ang": 1.649, "bond_order": 0.77, "charge": -0.94, "hydrogen_bonds_accepted": 1, "angle_from_the_leaving_atom": 119}, {"atoms": "Si2–H12", "group": "H", "length_ang": 1.483, "bond_order": 0.87, "charge": -0.19, "angle_from_the_leaving_atom": 119}]}, {"point": "saddle 6", "what": "Between the two ends of its descents, Si2–O6 forms.", "unstable_mode_per_cm": "103i", "that_mode_mostly_changes": ["Si2–O6"], "free_energy_at_25_C_kJ_per_mol": {"ωB97M-V": 20.8, "PBE0-D3(BJ)": 17.7, "r²SCAN-D4": 5.2, "LC-ωPBE-D3(BJ)": 17.7, "CCSD(T)": 30.6, "ωB97M-V in C-PCM": 26.8}, "energy_without_thermal_terms_by_ωB97M-V_kJ_per_mol": -51.2, "centre": "Si2", "centre's_charge": 1.13, "centre's_neighbours": [{"atoms": "Si2–Si4", "group": "SiH₃, which leaves", "length_ang": 2.363, "bond_order": 0.92, "charge": 0.31}, {"atoms": "Si2–N1", "group": "NH₃", "length_ang": 1.982, "bond_order": 0.46, "charge": -0.76, "hydrogen_bonds_accepted": 0, "angle_from_the_leaving_atom": 95}, {"atoms": "Si2–N3", "group": "NH₃", "length_ang": 2.01, "bond_order": 0.44, "charge": -0.75, "hydrogen_bonds_accepted": 0, "angle_from_the_leaving_atom": 95}, {"atoms": "Si2–O6", "group": "O(O)", "length_ang": 2.687, "bond_order": 0.1, "charge": -0.56, "hydrogen_bonds_accepted": 2, "angle_from_the_leaving_atom": 174}, {"atoms": "Si2–O8", "group": "OH", "length_ang": 1.677, "bond_order": 0.71, "charge": -0.93, "hydrogen_bonds_accepted": 0, "angle_from_the_leaving_atom": 108}, {"atoms": "Si2–H12", "group": "H", "length_ang": 1.489, "bond_order": 0.83, "charge": -0.22, "angle_from_the_leaving_atom": 109}]}, {"point": "intermediate 6", "what": "an adduct", "molecules": "Si₂H₁₂N₂O₃ + 2 H₂O", "free_energy_at_25_C_kJ_per_mol": {"ωB97M-V": -28.5, "PBE0-D3(BJ)": -26.0, "r²SCAN-D4": -41.0, "LC-ωPBE-D3(BJ)": -27.2, "CCSD(T)": -20.8, "ωB97M-V in C-PCM": -24.0}, "energy_without_thermal_terms_by_ωB97M-V_kJ_per_mol": -99.0, "centre": "Si2", "centre's_charge": 1.17, "centre's_neighbours": [{"atoms": "Si2–Si4", "group": "SiH₃, which leaves", "length_ang": 2.414, "bond_order": 0.79, "charge": 0.23}, {"atoms": "Si2–N1", "group": "NH₃", "length_ang": 2.111, "bond_order": 0.37, "charge": -0.76, "hydrogen_bonds_accepted": 0, "angle_from_the_leaving_atom": 89}, {"atoms": "Si2–N3", "group": "NH₃", "length_ang": 2.035, "bond_order": 0.41, "charge": -0.76, "hydrogen_bonds_accepted": 0, "angle_from_the_leaving_atom": 91}, {"atoms": "Si2–O6", "group": "O(O)", "length_ang": 1.813, "bond_order": 0.52, "charge": -0.54, "hydrogen_bonds_accepted": 1, "angle_from_the_leaving_atom": 84}, {"atoms": "Si2–O8", "group": "OH", "length_ang": 1.774, "bond_order": 0.56, "charge": -0.9, "hydrogen_bonds_accepted": 1, "angle_from_the_leaving_atom": 97}, {"atoms": "Si2–H12", "group": "H", "length_ang": 1.493, "bond_order": 0.77, "charge": -0.26, "angle_from_the_leaving_atom": 173}], "imaginary_modes_counted_as_real_per_cm": ["37i"]}, {"point": "saddle 7", "what": "Between the two ends of its descents, Si4–O5 forms, Si2–Si4 breaks, O5–O6 breaks and H18 moves from N3 to O6.", "unstable_mode_per_cm": "492i", "that_mode_mostly_changes": ["O5–O6", "Si4–O5"], "free_energy_at_25_C_kJ_per_mol": {"ωB97M-V": 9.2, "PBE0-D3(BJ)": -4.2, "r²SCAN-D4": -43.6, "LC-ωPBE-D3(BJ)": 29.7, "CCSD(T)": -0.4, "ωB97M-V in C-PCM": 8.7}, "energy_without_thermal_terms_by_ωB97M-V_kJ_per_mol": -60.6, "centre": "Si2", "centre's_charge": 1.28, "centre's_neighbours": [{"atoms": "Si2–Si4", "group": "SiH₃(O), which leaves", "length_ang": 2.481, "bond_order": 0.62, "charge": 0.3}, {"atoms": "Si2–N1", "group": "NH₃", "length_ang": 2.099, "bond_order": 0.38, "charge": -0.76, "hydrogen_bonds_accepted": 0, "angle_from_the_leaving_atom": 91}, {"atoms": "Si2–N3", "group": "NH₃", "length_ang": 1.936, "bond_order": 0.46, "charge": -0.77, "hydrogen_bonds_accepted": 0, "angle_from_the_leaving_atom": 163}, {"atoms": "Si2–O5", "group": "O(O)(Si)", "length_ang": 1.728, "bond_order": 0.6, "charge": -0.61, "hydrogen_bonds_accepted": 0, "angle_from_the_leaving_atom": 68}, {"atoms": "Si2–O8", "group": "OH", "length_ang": 1.761, "bond_order": 0.56, "charge": -0.9, "hydrogen_bonds_accepted": 1, "angle_from_the_leaving_atom": 94}, {"atoms": "Si2–H12", "group": "H", "length_ang": 1.504, "bond_order": 0.79, "charge": -0.26, "angle_from_the_leaving_atom": 99}], "other_changing_bonds": [{"atoms": "Si4–O5", "length_ang": 2.443, "bond_order": 0.21}, {"atoms": "O5–O6", "length_ang": 1.681, "bond_order": 0.74}]}, "the products' complex"], "barrier_at_25_C_kJ_per_mol": {"ωB97M-V": 70.9, "PBE0-D3(BJ)": 59.0, "r²SCAN-D4": 49.7, "LC-ωPBE-D3(BJ)": 65.0, "CCSD(T)": 81.6, "ωB97M-V in C-PCM": 76.0}}, "ways_into_side_wells": [{"from": "intermediate 1", "to": "an adduct", "point": "saddle 8", "what": "Between the two ends of its descents, H14 moves from O9 to N3.", "unstable_mode_per_cm": "533i", "that_mode_mostly_changes": ["O9–H14", "N3–H14"], "free_energy_at_25_C_kJ_per_mol": {"ωB97M-V": 32.0, "PBE0-D3(BJ)": 21.4, "r²SCAN-D4": 10.1, "LC-ωPBE-D3(BJ)": 26.5, "CCSD(T)": 40.6, "ωB97M-V in C-PCM": 36.6}, "energy_without_thermal_terms_by_ωB97M-V_kJ_per_mol": -29.6, "centre": "Si2", "centre's_charge": 1.08, "centre's_neighbours": [{"atoms": "Si2–Si4", "group": "SiH₃, which leaves", "length_ang": 2.356, "bond_order": 0.94, "charge": 0.35}, {"atoms": "Si2–N1", "group": "NH₃", "length_ang": 2.087, "bond_order": 0.39, "charge": -0.78, "hydrogen_bonds_accepted": 0, "angle_from_the_leaving_atom": 91}, {"atoms": "Si2–N3", "group": "NH₃", "length_ang": 1.824, "bond_order": 0.66, "charge": -0.85, "hydrogen_bonds_accepted": 0, "angle_from_the_leaving_atom": 115}, {"atoms": "Si2–O5", "group": "O(O)", "length_ang": 1.782, "bond_order": 0.55, "charge": -0.55, "hydrogen_bonds_accepted": 1, "angle_from_the_leaving_atom": 95}, {"atoms": "Si2–H12", "group": "H", "length_ang": 1.482, "bond_order": 0.88, "charge": -0.17, "angle_from_the_leaving_atom": 129}], "other_changing_bonds": [{"atoms": "N3–H14", "length_ang": 1.187, "bond_order": 0.54}, {"atoms": "O9–H14", "length_ang": 1.349, "bond_order": 0.32}]}], "net_reaction": {"about": "That bond's reaction with the neutral reagent, between separate molecules in the continuum with no explicit water, each at 1 mol/L but for water, which is pure. The path's own products may differ from these, as by taking up water. Against eight measured equilibria, ωB97M-V's net reactions are 28 kJ/mol (109%) too favourable for the four in which HF replaces a borate's OH, and 6 (47%) off on average for the rest.", "smiles": "N[SiH](N)[SiH3] + OO >> N[SiH](N)O[SiH3] + O", "free_energy_at_25_C_kJ_per_mol": {"ωB97M-V": -544.5, "PBE0-D3(BJ)": -517.7, "r²SCAN-D4": -534.2, "LC-ωPBE-D3(BJ)": -532.3, "CCSD(T)": -553.7, "ωB97M-V in C-PCM": -546.0}, "energy_without_thermal_terms_by_ωB97M-V_kJ_per_mol": -563.5}, "other_saddles_or_held_points": {"about": "These are the structures' own B3LYP-D4 energies, with no thermal terms, above the reactants' complex. None is on the paths above.", "list": [{"between": ["intermediate 6", "an adduct"], "is_a_saddle": true, "energy_kJ_per_mol": 24.4, "changing_bonds_ang": ["Si–O 1.96", "O–H 1.21", "O–H 1.08", "O–H 1.40", "O–H 1.21"]}, {"between": ["the reactants' complex", "intermediate 3"], "is_a_saddle": true, "energy_kJ_per_mol": 53.3, "changing_bonds_ang": ["Si–O 2.77", "O–H 1.05", "O–H 1.22", "O–H 1.48", "O–H 1.20"]}]}, "starts_in_the_search": 9331, "doubts": ["Some of these results are doubtful; see the notes after them."], "series": ["Si–SiH₃, with H or NH₂ on the centre, in which what changes is the number of NH₂ groups on the centre", "SiH(NH₂)₂–SiH₃ with each etchant"], "structures_ang": {"the separate cluster": ["N 1.444 -0.838 0.785", "Si 0.416 -0.198 -0.449", "N -0.822 -1.169 -1.168", "Si -0.657 1.674 0.477", "H 2.154 -1.530 0.542", "H 1.065 -1.039 1.710", "H 1.329 0.157 -1.566", "H -0.563 -1.934 -1.792", "H -1.645 -1.427 -0.624", "H -1.557 1.269 1.593", "H 0.324 2.650 1.025", "H -1.489 2.384 -0.533"], "the reactants' complex": ["N -0.768 0.473 0.662", "Si -0.615 -1.119 1.361", "N 0.145 -2.135 0.166", "Si -2.778 -1.812 1.973", "O -1.170 0.305 -2.064", "O 0.046 0.941 -2.515", "O 0.754 3.080 -0.901", "O 2.682 1.477 0.248", "O 1.919 -0.602 -1.433", "H 0.094 1.019 0.600", "H -1.493 1.073 1.060", "H 0.306 -1.165 2.528", "H -0.442 -2.450 -0.609", "H 0.651 -2.943 0.534", "H -2.718 -3.163 2.594", "H -3.409 -0.880 2.946", "H -3.655 -1.894 0.772", "H -1.103 0.379 -1.060", "H 0.769 0.315 -2.195", "H 0.429 2.390 -1.529", "H 1.068 3.805 -1.462", "H 3.571 1.844 0.133", "H 2.069 2.150 -0.138", "H 2.289 0.083 -0.828", "H 1.357 -1.172 -0.845"], "held point 1": ["N -0.543 1.691 -0.482", "Si 0.475 1.628 1.070", "N -0.282 0.699 2.274", "Si 2.569 0.742 0.497", "O 0.168 -0.594 -1.949", "O 0.383 -1.258 -0.659", "O -3.169 0.846 0.182", "O 2.250 -3.049 -1.043", "O -2.015 -1.600 0.245", "H -0.447 2.577 -0.993", "H -1.561 1.556 -0.268", "H 0.467 3.047 1.489", "H -0.273 -0.318 2.231", "H -1.100 1.044 2.773", "H 2.717 0.613 -0.973", "H 2.772 -0.563 1.169", "H 3.624 1.676 0.981", "H 1.072 -0.468 -2.286", "H -0.293 0.919 -1.146", "H -3.804 0.888 -0.549", "H -2.830 -0.090 0.180", "H 1.815 -3.830 -1.415", "H 1.506 -2.378 -0.904", "H -1.072 -1.486 -0.133", "H -2.428 -2.293 -0.289"], "intermediate 1": ["N 0.459 -1.092 -0.361", "Si -0.596 0.309 -0.492", "N 1.045 1.400 -1.056", "Si -1.665 0.787 -2.539", "O -2.418 -1.705 -0.414", "O -2.000 -0.511 0.305", "O 1.532 -0.968 2.179", "O 2.836 1.330 1.336", "O -1.243 -1.302 2.891", "H -0.026 -1.990 -0.365", "H 1.249 -1.153 -1.003", "H -0.698 1.277 0.635", "H 1.731 1.414 -0.280", "H 0.794 2.377 -1.238", "H -3.101 0.397 -2.567", "H -1.600 2.247 -2.844", "H -0.991 0.092 -3.673", "H 1.536 1.063 -1.891", "H -0.271 -1.226 2.808", "H 2.109 -1.730 2.341", "H 2.422 0.532 1.743", "H 2.604 2.061 1.928", "H -3.325 -1.474 -0.681", "H 1.186 -1.086 1.242", "H -1.567 -1.049 1.997"], "saddle 1": ["N -0.510 -1.706 0.556", "Si 0.972 -1.070 -0.107", "N 0.146 -0.832 -1.852", "Si 2.176 -0.813 2.032", "O 0.991 1.615 -1.107", "O 1.382 0.572 0.056", "O -0.744 2.868 0.630", "O -2.267 0.555 0.901", "O -2.436 0.588 -1.839", "H -1.144 -2.231 -0.049", "H -0.223 3.119 1.408", "H 1.963 -2.018 -0.703", "H 0.778 -0.338 -2.489", "H -0.747 -0.302 -1.856", "H 2.235 -2.151 2.711", "H 1.582 0.111 3.044", "H 3.600 -0.400 1.860", "H -0.084 2.505 -0.010", "H -0.471 -2.158 1.468", "H -0.048 -1.745 -2.277", "H 1.850 2.065 -1.177", "H -1.709 1.368 0.922", "H -1.628 -0.200 0.878", "H -2.507 0.577 -0.851", "H -3.158 0.022 -2.150"], "the products' complex": ["N 0.037 -2.445 0.143", "Si 0.446 -0.587 0.792", "N 0.999 1.175 1.610", "Si 2.595 -0.120 -1.446", "O 1.871 -0.623 -0.067", "O -2.573 -1.180 -1.455", "O -2.487 1.537 1.639", "O -0.879 0.041 0.148", "O -0.545 2.141 -1.462", "H 0.770 -3.115 0.394", "H -0.838 -2.796 0.546", "H 0.528 -1.158 2.156", "H 1.897 1.122 2.100", "H 0.304 1.492 2.292", "H 1.738 -0.406 -2.624", "H 3.880 -0.845 -1.585", "H 2.865 1.339 -1.394", "H 1.083 1.922 0.913", "H -0.072 -2.491 -0.875", "H -3.263 0.993 1.836", "H -1.894 0.950 1.085", "H -1.921 -0.714 -0.848", "H -0.967 2.886 -1.011", "H -0.676 1.365 -0.845", "H -2.901 -0.485 -2.043"], "saddle 2": ["N 1.936 -0.879 0.159", "Si 0.704 0.355 -0.473", "N 0.119 0.915 1.068", "Si 1.891 1.882 -1.803", "O -1.546 -0.888 2.371", "O -1.771 -1.828 1.290", "O 0.446 -2.838 1.000", "O -1.271 1.741 -1.198", "O -3.001 -0.230 -0.511", "H 2.532 -1.258 -0.585", "H 2.571 -0.517 0.880", "H -0.154 -0.592 -1.202", "H -0.968 -0.199 1.929", "H -0.426 1.777 1.035", "H 3.343 1.558 -1.835", "H 1.727 3.251 -1.248", "H 1.375 1.870 -3.197", "H 0.842 1.023 1.783", "H 1.365 -1.743 0.585", "H 0.730 -3.221 1.843", "H -0.776 -2.311 1.167", "H -1.340 1.851 -2.159", "H -1.976 1.077 -0.970", "H -3.806 0.054 -0.053", "H -2.546 -0.849 0.123"], "intermediate 2": ["N 2.002 -0.706 0.123", "Si 0.566 0.440 -0.543", "N 0.102 0.897 1.073", "Si 1.878 1.902 -1.840", "O -1.744 -0.847 2.309", "O -1.995 -1.759 1.188", "O 0.356 -2.860 1.039", "O -1.130 1.432 -1.127", "O -3.011 -0.153 -0.465", "H 2.567 -1.092 -0.641", "H 2.657 -0.269 0.781", "H -0.029 -0.734 -1.214", "H -1.083 -0.219 1.913", "H -0.430 1.763 1.154", "H 3.268 1.396 -2.005", "H 1.944 3.231 -1.175", "H 1.289 2.096 -3.193", "H 0.839 0.899 1.778", "H 1.552 -1.520 0.598", "H 0.499 -3.272 1.903", "H -0.581 -2.457 1.085", "H -1.209 1.557 -2.087", "H -1.944 0.847 -0.860", "H -3.753 0.274 -0.011", "H -2.608 -0.847 0.218"], "saddle 3": ["N 1.987 -0.671 0.119", "Si 0.496 0.476 -0.532", "N 0.117 0.932 1.112", "Si 1.884 1.851 -1.847", "O -1.783 -0.710 2.368", "O -2.069 -1.615 1.256", "O 0.284 -2.797 1.101", "O -1.141 1.410 -1.044", "O -3.025 -0.003 -0.319", "H 2.519 -1.082 -0.655", "H 2.668 -0.225 0.744", "H -0.061 -0.742 -1.160", "H -1.083 -0.120 1.972", "H -0.390 1.811 1.214", "H 2.835 1.037 -2.654", "H 2.692 2.731 -0.957", "H 1.115 2.720 -2.778", "H 0.881 0.915 1.787", "H 1.549 -1.466 0.627", "H 0.408 -3.206 1.970", "H -0.631 -2.372 1.137", "H -1.231 1.575 -1.997", "H -2.011 0.808 -0.755", "H -3.403 -0.475 -1.077", "H -2.605 -0.782 0.369"], "intermediate 3": ["N 2.010 -0.606 0.056", "Si 0.381 0.573 -0.646", "N 0.054 0.910 1.054", "Si 1.955 1.879 -1.826", "O -1.808 -0.666 2.268", "O -2.050 -1.707 1.297", "O 0.457 -2.899 1.154", "O -1.089 1.441 -1.128", "O -3.172 -0.217 -0.612", "H 2.535 -1.009 -0.725", "H 2.693 -0.141 0.663", "H -0.022 -0.729 -1.240", "H -1.081 -0.113 1.823", "H -0.445 1.789 1.196", "H 2.958 1.045 -2.551", "H 2.725 2.735 -0.875", "H 1.334 2.791 -2.828", "H 0.846 0.887 1.695", "H 1.611 -1.402 0.580", "H 0.604 -3.179 2.070", "H -0.445 -2.503 1.157", "H -1.165 1.586 -2.083", "H -2.460 0.453 -0.804", "H -3.913 0.294 -0.253", "H -2.513 -1.213 0.557"], "saddle 4": ["N 0.044 1.836 0.796", "Si -0.822 0.486 -0.536", "N -1.705 -0.816 -1.624", "Si 0.394 1.440 -2.316", "O 2.715 0.445 1.548", "O 2.648 -0.642 0.598", "O -1.240 -2.895 -0.321", "O -0.072 -0.690 0.417", "O 0.693 -0.521 3.088", "H -0.095 2.810 0.511", "H -0.384 1.741 1.722", "H -2.109 1.081 -0.095", "H -1.290 -0.978 -2.546", "H -1.608 -1.918 -1.025", "H 1.449 2.400 -1.890", "H 1.047 0.360 -3.109", "H -0.528 2.161 -3.239", "H -2.686 -0.578 -1.793", "H 1.054 1.688 0.928", "H -0.424 -1.627 0.250", "H -1.973 -3.123 0.270", "H 0.269 -0.659 2.209", "H 2.145 0.114 2.292", "H 0.802 -1.409 3.460", "H 1.674 -0.705 0.407"], "intermediate 4": ["N 0.981 1.423 -0.667", "Si 0.165 -0.366 -1.245", "N -0.567 -2.130 -2.059", "Si -1.964 0.637 -1.492", "O -0.145 1.866 2.099", "O 0.951 1.643 3.014", "O 2.409 -0.136 1.650", "O 0.556 -1.103 0.134", "O -1.222 -0.572 1.970", "H 0.608 1.734 0.243", "H 1.994 1.325 -0.551", "H 1.073 -0.321 -2.424", "H 0.193 -2.817 -2.097", "H -1.310 -2.552 -1.492", "H -3.062 -0.333 -1.220", "H -2.149 1.796 -0.575", "H -2.171 1.144 -2.881", "H -0.929 -2.040 -3.014", "H 0.839 2.180 -1.342", "H 1.701 -0.558 1.046", "H 2.721 -0.848 2.226", "H -0.536 -0.863 1.281", "H -0.634 0.991 2.122", "H -1.040 -1.101 2.761", "H 1.538 0.999 2.513"], "saddle 5": ["N 0.932 1.353 -0.379", "Si 0.098 -0.339 -1.104", "N -0.604 -2.068 -1.939", "Si -1.889 0.805 -1.678", "O 0.314 0.982 2.582", "O 1.185 -0.165 2.339", "O 3.440 0.756 1.265", "O 0.197 -1.105 0.337", "O -1.971 -0.547 1.934", "H 0.458 1.689 0.469", "H 1.911 1.198 -0.096", "H 1.191 -0.390 -2.108", "H 0.099 -2.808 -1.838", "H -1.457 -2.417 -1.489", "H -3.065 -0.108 -1.681", "H -2.169 1.915 -0.726", "H -1.787 1.403 -3.040", "H -0.803 -1.989 -2.942", "H 0.939 2.120 -1.059", "H 0.717 -0.652 1.271", "H 3.735 1.549 1.736", "H -1.304 -0.929 1.312", "H -0.581 0.572 2.549", "H -2.212 -1.274 2.527", "H 2.623 0.448 1.757"], "intermediate 5": ["N 1.236 1.569 -1.227", "Si 0.249 -0.171 -1.486", "N -0.586 -1.983 -1.838", "Si -1.836 0.933 -1.478", "O 0.851 1.917 1.623", "O 1.681 0.719 1.758", "O 0.611 -0.571 3.786", "O 0.846 -0.782 -0.075", "O -0.864 -1.939 1.819", "H 1.048 1.989 -0.300", "H 2.249 1.414 -1.277", "H 0.972 -0.333 -2.771", "H 0.140 -2.707 -1.875", "H -1.252 -2.279 -1.116", "H -2.979 -0.018 -1.427", "H -1.925 1.832 -0.294", "H -1.995 1.779 -2.694", "H -1.081 -2.022 -2.735", "H 1.017 2.266 -1.945", "H 1.233 -0.138 0.665", "H 1.054 -0.039 3.049", "H -0.307 -1.604 1.082", "H -0.048 1.598 1.819", "H -0.459 -1.510 2.605", "H 0.148 0.082 4.331"], "saddle 6": ["N 1.583 -0.460 -1.277", "Si 0.613 -0.136 0.420", "N -0.648 0.103 1.967", "Si 2.541 -0.308 1.775", "O -2.484 -1.218 -0.532", "O -1.717 -0.041 -0.916", "O -0.632 -0.488 -3.212", "O 0.449 1.471 -0.027", "O -2.265 2.243 0.128", "H 0.907 -0.488 -2.066", "H 2.274 0.264 -1.500", "H 0.013 -1.490 0.257", "H -0.584 -0.681 2.625", "H -1.618 0.121 1.634", "H 2.310 0.203 3.157", "H 3.011 -1.718 1.904", "H 3.676 0.472 1.202", "H -0.501 0.961 2.508", "H 2.074 -1.360 -1.280", "H -0.866 -1.384 -3.495", "H -1.132 -0.339 -2.335", "H -0.430 1.892 0.092", "H -1.794 -1.796 -0.154", "H -2.225 1.327 -0.309", "H -2.553 2.851 -0.568"], "intermediate 6": ["N 1.681 1.057 1.440", "Si 0.640 -0.029 -0.041", "N 2.292 -1.216 -0.009", "Si -0.388 -1.325 1.717", "O -0.801 2.283 -0.616", "O -0.784 1.067 0.198", "O -1.221 0.879 -2.943", "O -0.003 -0.971 -1.399", "O -3.363 0.224 -0.166", "H 1.100 1.858 1.702", "H 1.915 0.568 2.310", "H 1.338 0.891 -0.987", "H 2.068 -2.137 -0.398", "H 3.030 -0.823 -0.603", "H -0.770 -0.527 2.921", "H 0.519 -2.398 2.237", "H -1.630 -2.040 1.290", "H 2.709 -1.379 0.912", "H 2.558 1.440 1.073", "H -2.161 0.654 -3.017", "H -0.810 0.110 -2.460", "H -0.657 -1.647 -1.171", "H -1.008 1.922 -1.517", "H -3.825 1.029 -0.443", "H -2.426 0.510 -0.031"], "saddle 7": ["N 0.745 1.358 -2.293", "Si 0.860 0.037 -0.666", "N 1.579 1.564 0.284", "Si -0.680 -1.549 -1.790", "O -0.795 0.408 -0.332", "O -1.117 1.721 0.667", "O -0.818 -2.038 2.288", "O 1.077 -0.971 0.762", "O -2.250 0.231 2.751", "H 0.500 0.857 -3.152", "H 1.626 1.842 -2.493", "H 2.150 -0.391 -1.309", "H 2.061 2.272 -0.277", "H 2.224 1.272 1.022", "H -1.606 -2.318 -0.910", "H 0.165 -2.603 -2.454", "H -1.517 -0.994 -2.899", "H 0.761 2.010 0.737", "H 0.025 2.076 -2.166", "H -1.774 -0.630 2.620", "H -0.384 -2.370 3.087", "H -0.081 -1.668 1.722", "H -1.527 1.218 1.410", "H 1.956 -1.369 0.832", "H -3.179 0.035 2.558"], "saddle 8": ["N 0.677 -0.807 -2.481", "Si 0.425 -0.794 -0.408", "N -0.170 0.924 -0.555", "Si 2.748 -1.006 -0.085", "O 0.001 -0.944 1.316", "O 0.931 -0.245 2.190", "O -2.546 -0.287 2.007", "O -3.125 0.762 -0.467", "O 0.187 2.125 1.645", "H -0.216 -0.643 -2.959", "H 1.340 -0.118 -2.855", "H -0.580 -1.851 -0.678", "H 0.220 1.452 -1.341", "H 0.022 1.548 0.437", "H 3.401 -1.499 -1.332", "H 3.367 0.310 0.228", "H 3.076 -1.964 1.001", "H 1.006 -1.726 -2.794", "H -1.202 0.939 -0.669", "H -1.616 -0.569 1.813", "H -3.019 -1.104 2.224", "H -3.016 0.399 0.447", "H -3.527 1.635 -0.342", "H 0.659 0.750 2.068", "H 0.954 2.712 1.591"]}, "notes_on_the_results": {"doubts": ["The highest point of the climb is held point 1, and no saddle, so the barrier is only a rough one."]}, "run_times": ["search by a learned potential (OrbMol-v2) plus a model of solvation (25 atoms): 649 s on 32 vCPUs (AMD EPYC).", "convergence of saddles, with the descents to their ends, by B3LYP-D4 in C-PCM water, in PySCF, 12 runs (25 atoms): 298 to 1,667 s each on 8 vCPUs (AMD EPYC, Intel Xeon).", "relaxation of the lowest candidates by B3LYP-D4 in C-PCM water, in PySCF, 9 runs (25 atoms): 118 to 469 s each on 8 vCPUs (AMD EPYC, Intel Xeon).", "vibrations by B3LYP-D4 in C-PCM water, in PySCF, 17 runs (25 atoms): 472 to 955 s each on 16 vCPUs (AMD EPYC, Intel Xeon).", "def2-TZVPD single points in PySCF, in four functionals in SMD water, and in ωB97M-V also in C-PCM and a vacuum, 26 runs (3 to 25 atoms): 18 to 890 s each on 4 vCPUs (AMD EPYC, Intel Xeon).", "search by a learned potential (OrbMol-v2) plus a model of solvation, 5 runs (12 to 25 atoms): 71 to 866 s each on 16 vCPUs (AMD EPYC).", "relaxed scan of a bond by B3LYP-D4 in C-PCM water, in PySCF (25 atoms): 1,534 s on 8 vCPUs (Intel Xeon).", "relaxation of the lowest candidates by B3LYP-D4 in C-PCM water, in PySCF, 5 runs (3 to 13 atoms): 17 to 140 s each on 4 vCPUs (AMD EPYC).", "vibrations by B3LYP-D4 in C-PCM water, in PySCF, 5 runs (3 to 13 atoms): 7 to 215 s each on 4 vCPUs (AMD EPYC, Intel Xeon).", "search by a learned potential (OrbMol-v2) plus a model of solvation, 2 runs (3 to 4 atoms): 10 to 60 s each on 4 vCPUs (AMD EPYC)."]}